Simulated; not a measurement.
{"formula": "Ba3PN", "space_group": "P6_3/mmc", "property": "surface energy and band edges", "of": {"face": "(0 0 0 1)", "termination": "half a plane of N, with Ba3P at 1.62 Å beneath it as cut"}, "method": {"name": "r²SCAN+rVV10 on a slab, with HSE06 for the band edges that are marked so", "program": "dft", "known_error": "In our tests on ten faces, ionisation energies were on average 0.4 eV off in HSE06 and 0.8 in r²SCAN, and up to 1.1 and 1.7 too low (MgO), and seven faces' affinities 0.3 and 0.4 eV off on average, and up to 0.9 and 1.2; the surface energy is untested."}, "notes": ["The cut leaves half of one plane on each side, and a face that ends in a whole plane can have very different values.", "The cut breaks 13.4 Ba–P (3.84 Å) and 6.7 Ba–N (2.63 Å) bonds per nm², for the two new faces together.", "The slab is bare and stoichiometric. A learned potential (PET-OMat) chose its cut and starting positions, from which r²SCAN+rVV10 relaxed it, with its middle held. A reconstruction may have been missed."], "caution": "Some of these results are doubtful; see the notes after them.", "structure": {"cell": {"a": 7.184, "c": 6.465}, "sites": [["Ba", "6h", 0.8336, 0.6672, 0.25], ["P", "2c", "1/3", "2/3", 0.25], ["N", "2a", 0, 0, 0]], "relaxed_in": "r²SCAN+rVV10", "starting_structure": "a calculated one from the Alexandria database", "slab": {"atoms": 60, "thickness_A": 19.4, "surface_cell": {"a": 7.18, "b": 12.44, "gamma": 90.0}}}, "values": {"surface_energy_J_per_m2": null, "ionisation_energy_eV": 3.42, "electron_affinity_eV": 2.36, "ionisation_energy_hse06_eV": 3.57, "electron_affinity_hse06_eV": 2.08, "gap_at_face_eV": 1.06, "tensile_surface_stress_averaged_over_directions_N_per_m": -0.3, "outer_atoms_move_out_from_slab_middle_A": {"N": 0.01}}, "ground_state": {"method": "r²SCAN+rVV10", "program": "dft", "energy_above_hull_meV_per_atom": 14, "magnetic_order": "none"}, "notes_on_the_results": {"notes": ["Relaxed in a learned potential, the crystal would itself distort in this face's cell. That may have lowered the surface energy by up to 0.14 J/m², so it isn't given as a value. The slab's free planes may have distorted too, so its other values are less sure.", "The surface energy isn't converged with thickness: a thinner slab gives 0.97 J/m².", "The remaining notes are on the crystal's structure and ground state.", "The crystal lies 14 meV per atom above another structure of this formula, one from our own calculations in space group P2_1/c.", "At its size, the gap in r²SCAN+rVV10 is typically 20 to 40% too narrow, by our tests, and can be under half the real one."]}, "run_times": {"this_property": ["The learned potential PET-OMat, first guess at the structure, which DFT may not use (10 atoms): 9 s on 4 vCPUs (AMD EPYC).", "The learned potential PET-OMat, screening and relaxations of candidate slabs, 2 runs (at most 128 atoms): 3.2 min (1 face) and 11 min (12 faces) on 16 vCPUs (AMD EPYC).", "r²SCAN+rVV10 relaxation in a fixed cell, 2 runs (6 k-points, cell with vacuum, 7 steps): 40 s (40 atoms) and 58 s (60 atoms) on 16 vCPUs (AMD EPYC).", "r²SCAN+rVV10 single point, 2 runs (6 k-points, cell with vacuum): 14 s (40 atoms) and 44 s (60 atoms) on 16 vCPUs (AMD EPYC).", "r²SCAN+rVV10 single point, 2 runs: 15 s (20 atoms, 24 k-points) and 35 s (40 atoms, 2 k-points, cell with vacuum) on 4 vCPUs (AMD EPYC).", "r²SCAN+rVV10 single point with band energies (60 atoms, 6 k-points, bands at 14 k-points, cell with vacuum): 74 s on 16 vCPUs (AMD EPYC).", "r²SCAN+rVV10 single point with band energies, 2 runs (10 atoms, bands at 1 k-point): 7 s (80 k-points) and 7 s (36 k-points) on 4 vCPUs (AMD EPYC).", "HSE06 single point with band energies (10 atoms, 80 k-points, bands at 3 k-points): 21 s on 16 vCPUs (AMD EPYC).", "HSE06 single point (40 atoms, 2 k-points, cell with vacuum): 42 s on 16 vCPUs (AMD EPYC).", "Together these used 5.3 vCPU-hours."]}}